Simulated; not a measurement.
{"formula": "Na3VBr6", "space_group": "C2", "property": "refractive index and optical absorption", "method": {"name": "r²SCAN+U+rVV10 by independent particles, moved to HSE06's gap, without excitons, local fields, phonons or spin–orbit coupling", "program": "dft", "known_error": "We have no test on magnets, and in our tests on 54 other crystals with direct gaps over 1.2 eV, it missed the refractive index measured below the gap by 3% on average."}, "notes": ["In a magnet one shift for all transitions is crude, and those within an ion's own shell, which colour many such crystals, are missing.", "The onsets share the error of HSE06's gap. In our tests on 44 magnetic insulators of 3d metals, HSE06 missed the measured gap, mostly an edge of absorption, by 0.7 eV on average, and was usually too wide.", "Coordinates of k are in the reciprocal axes of the conventional cell.", "The remaining notes are on the crystal's structure and ground state.", "In our tests on five chlorides and bromides, the gap in r²SCAN with a U was up to 1.5 eV too narrow.", "r²SCAN+U+rVV10 can choose the wrong magnetic order, or give one to a crystal that really has none."], "caution": "The crystal's structure or ground state is in some doubt; see the notes after the results.", "values": {"refractive_index_at_long_wavelengths": 1.8, "electronic_permittivity": 3.25, "refractive_index_at_589_nm": 1.86, "birefringence_at_long_wavelengths": 0.006, "birefringence_at_589_nm": 0.005, "abbe_number": 15, "onset_of_direct_absorption_at_1_per_μm_eV": 2.87, "onset_above_band_gap_eV": 0.16, "onset_of_direct_absorption_at_10_per_μm_eV": 4.63, "direct_absorption_at_589_nm_per_μm": 0, "efficiency_of_an_ideal_solar_cell_0.5_μm_thick_by_direct_absorption_percent": 5.6}, "structure": {"cell": {"a": 7.1, "b": 12.073, "c": 6.946, "beta": 110.69}, "sites": [["Na", "2a", 0, 0, 0], ["Na", "2a", 0, 0.331, 0], ["Na", "2b", 0, 0.8427, 0.5], ["V", "2a", 0, 0.664, 0], ["Br", "4c", 0.2159, 0.6644, 0.7719], ["Br", "4c", 0.2283, 0.813, 0.2319], ["Br", "4c", 0.2299, 0.5143, 0.233]], "relaxed_in": "r²SCAN+U+rVV10 (U = 1 eV on V)", "starting_structure": "a calculated one, made by putting other elements into a structure from the Materials Project or the Crystallography Open Database and relaxing it with the learned potential PET-OMat"}, "ground_state": {"method": "r²SCAN+U+rVV10", "program": "dft", "energy_above_hull_meV_per_atom": 33, "magnetic_order": "ferromagnetic", "kind_of_order_is_decided_in_this_method": false}, "notes_on_the_results": {"notes": ["Every transition is moved up by 1.32 eV, which makes the least direct gap 2.79 eV, as in HSE06. The band gap in HSE06 is 2.71 eV, and without phonons nothing is absorbed between the two.", "The transition across r²SCAN+U+rVV10's least direct gap, at the zone-boundary point k = (0, 1, 0), is forbidden or nearly so: its Kane energy 2|p|²/m is under 0.01 eV. The first transition at that point whose mean Kane energy is 1 eV or more lies 2.39 eV higher.", "The polarisations' onsets lie close together: their spread, from where one reaches 1 per μm to where all do, is 0.06 eV.", "Up to 10 eV, the mean ε₂, smoothed by 0.1 eV, has peaks of 0.63 at 3.4 eV, 2.0 at 5.2 eV, 2.9 at 6.4 eV and 1.6 at 7.8 eV.", "Sunlight (AM1.5G) offers 3.9 mA/cm² above the band gap of 2.71 eV, of which a film 500 nm thick on a mirror, with no reflection at its front, absorbs 2.5 by direct transitions. With only the radiative loss of a perfect absorber with that gap, a film's efficiency would be 5.6%.", "The remaining notes are on the crystal's structure and ground state.", "The magnetic order is undecided, since the lowest states are too close to rank with confidence.", "The gap depends on the order: in r²SCAN+U+rVV10 and on the same k-points, another state, with opposed spins and no net moment, has a gap that is 0.20 eV wider."]}, "run_times": {"this_property": ["HSE06 single point with band energies (10 atoms, 3×3×3 k-mesh, bands at 5 k-points, spin-polarised): 44 s on 16 vCPUs (Intel Xeon).", "r²SCAN+U+rVV10 single point with independent-particle optics (10 atoms, 180 k-points, 97 bands, k·p interpolation between the k-points, spin-polarised): 86 s on 16 vCPUs (Intel Xeon).", "r²SCAN+U+rVV10 single point with independent-particle optics (10 atoms, 180 k-points, 1 k-point for the optics, 21 empty bands, spin-polarised): 63 s on 16 vCPUs (Intel Xeon).", "Together these used 51 vCPU-minutes."]}}